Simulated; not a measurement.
{"formula": "CeCdBi2", "space_group": "I4/mmm", "property": "magnetic ground state among collinear orders", "method": {"name": "r²SCAN+rVV10", "program": "dft", "known_error": "On compounds of Ce, Yb and the actinides in our tests, it told rightly whether a magnet has a net moment or is an antiferromagnet in 29 of 41, and gave moments to 30 of 43 that have no magnetic order. Its competing phases and elements may have used any of our builds. Put on one zero, their energies agreed within 0.13 meV per atom in nine of ten, but about one magnetic run in fifty ended in another state."}, "notes": ["The moments are spins alone, and a site's is that within a sphere whose radius is about 0.4 of its atom's shortest bond.", "The values with spin–orbit coupling rest on a further run, with no atom moved and the spins started along c. All the others leave it out. A small change in Ce's spin doesn't show that the coupling matters little.", "The polarisation is averaged over about 0.1 eV.", "r²SCAN leaves the 4f electron of trivalent Ce at the Fermi level, which can make an insulator a metal. A partly filled 4f shell has several states in r²SCAN, and a calculation can end in one that is up to 0.1 eV per atom above the lowest.", "r²SCAN+rVV10 can give a metal moments that are too large, or that the real one lacks, and can choose the wrong order.", "The moment on Ce is the spin alone, without the orbital moment, which opposes the spin and is usually larger."], "caution": "Some of these results are doubtful; see the notes after them.", "structure": {"cell": {"a": 4.687, "c": 21.009}, "sites": [["Ce", "4e", 0, 0, 0.1132], ["Cd", "4d", 0, 0.5, 0.25], ["Bi", "4c", 0, 0.5, 0], ["Bi", "4e", 0, 0, 0.3469]], "relaxed_in": "r²SCAN+rVV10", "starting_structure": "a calculated one, made by putting other elements into a structure from the Materials Project or the Crystallography Open Database and relaxing it with the learned potential PET-OMat"}, "values": {"magnetic_order": "ferromagnetic", "kind_of_order_is_decided_in_this_method": false, "net_moment_μB_per_formula_unit": 1.22, "magnetisation_T": 0.12, "site_moments_μB": {"Ce": 1.12}, "spin_polarisation_at_fermi_level_percent": 53, "with_spin_orbit": {"sizes_of_spin_moments_μB": {"Ce": 1.08}, "net_spin_moment_μB_per_formula_unit": 1.12}, "without_it_on_the_same_k_points": {"sizes_of_spin_moments_μB": {"Ce": 1.1}, "net_spin_moment_μB_per_formula_unit": 1.15}, "list_of_orders_from_another_structure_or_filling": [{"order": "spins opposed in half of the Ce–Ce pairs at 4.69 Å, none at 4.83 Å and half at 6.52 Å", "energy_meV_per_magnetic_atom": -152}, {"order": "spins opposed in half of the Ce–Ce pairs at 4.69 Å, all at 4.83 Å and half at 6.52 Å", "energy_meV_per_magnetic_atom": -150}, {"order": "spins opposed in none of the Ce–Ce pairs at 4.69 Å, none at 4.83 Å and all at 6.52 Å", "energy_meV_per_magnetic_atom": -37}, {"order": "spins opposed in none of the Ce–Ce pairs at 4.69 Å, all at 4.83 Å and none at 6.52 Å", "energy_meV_per_magnetic_atom": -8.7}, {"order": "spins opposed in all of the Ce–Ce pairs at 4.69 Å, all at 4.83 Å and half at 6.52 Å", "energy_meV_per_magnetic_atom": -3.0}, {"order": "parallel spins", "energy_meV_per_magnetic_atom": 0}]}, "ground_state": {"method": "r²SCAN+rVV10", "program": "dft", "energy_above_hull_meV_per_atom": 45}, "notes_on_the_results": {"notes": ["By their coarse meshes of k-points, the list's energies can be several meV off.", "Another structure of this formula, one from OQMD in space group P4/mmm, lies 6 meV per atom below the crystal.", "The magnetic order is undecided, since the lowest states are too close to rank with confidence. One of them has opposed spins and no net moment, and the values are for another.", "This is the lowest state found from nine collinear starts. The list's distances and energies, per Ce, are from rougher runs with fewer k-points, on the structure to which parallel spins first relaxed. With the two compared states relaxed and with the full k-points, the best other state lies 0.9 meV per Ce higher. The list leaves out further states, from −2.2 up.", "Parallel spins gain 85 meV per Ce by a distortion that changes the crystal's symmetry, to which an opposed order led, and the comparison allows for that. Much of that gain may come from another filling of the f orbitals, and not from the atoms' moves.", "A distortion to a lower symmetry strains the crystal by up to 0.4% and shifts atoms by up to 0.02 Å, which is averaged out in the structure that is given.", "The list is from before parallel spins gained 85 meV per Ce, so its differences hold much of that gain, and aren't couplings of the spins."]}}